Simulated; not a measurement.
{"material": "amorphous Hf₈₀Sr₁₁Si₉ oxynitride with 17% N", "family": "amorphous high-κ oxides", "design": {"base": "Hf", "second": "Si", "second_percent": 9, "third": "Sr", "third_percent": 11, "fourth": null, "fourth_percent": 0, "nitrogen": 17}, "nominal_atomic_percent": {"Hf": 29.18, "N": 10.8, "O": 52.73, "Si": 3.28, "Sr": 4.01}, "method": "One cell of this glass, which learned potentials quenched from the melt and DFT then relaxed. One cell's values scatter about the glass's. Springs kept the hot anions from pairing. So fast a quench leaves more disorder than a real glass has, and the composition may really crystallise or unmix. VASP then calculated the cells in r²SCAN+rVV10 at one k-point, without spin. A cell counts as relaxed if no force is over 0.15 eV/Å. A learned potential proposes how the ions follow a strain or a field, and directions in which it slides are pinned. That can leave one cell's modulus a fifth too high. The moduli are Voigt's averages, an upper bound. Neighbours are counted within 1.32 times the cation's usual distance to its three nearest anions, and their means are over the cations. The mean bond length averages each kind of bond's median. The formation energy is from the elements' crystals and molecules, whose runs had their own cutoff and k-meshes, with no correction. The electrons' responses are plain r²SCAN's. The spectrum is of independent electrons on a finer mesh, with the empty bands raised by HSE06's shift. Tauc's line is fitted where α is 30,000 to 200,000 per cm, and no gap is given where it ends well below the cells' lowest transitions. The index is at 633 nm, from ε∞ in a finite field, with that spectrum's dispersion.", "check_against_measurements": {"summary": "Against measurements on dense films and bulk glasses of oxides and oxynitrides, this method's mean error, and its root-mean-square error in a change, were: density 1% low and 5% (45 cases); Young's modulus 18% low and 21% (29 cases); index 1% high and 3% (34 cases); dielectric constant κ 3% low and 37% (76 cases); Tauc gap 13% low and 23% (31 cases, and 1 with no value). Over amorphous materials of all sorts, they were 1% high and 2% for 50 bond lengths, and 1% high and 13% for 53 coordination numbers. No formation energy or thermal conductivity was compared.", "properties": {"density": {"bar": "met", "least_change_taken_as_resolved": "12%"}, "Young's modulus": {"bar": "missed, with an error in a change of 21% (23% among films), against a bar of 11% and 64% for predicting no change", "least_change_taken_as_resolved": "26%"}, "refractive index": {"bar": "missed, with an error in a change of 4.1% among films, against a bar of 3.5% and 19% for predicting no change", "least_change_taken_as_resolved": "7%"}, "dielectric constant κ": {"bar": "missed, with an error in a change of 37% (45% among films), against a bar of 15% and 90% for predicting no change", "least_change_taken_as_resolved": "57%"}, "Tauc gap": {"bar": "missed, with an error in a change of 23%, against a bar of 9% and 39% for predicting no change", "least_change_taken_as_resolved": "26%"}, "mean bond length": {"bar": "missed, with an error in a change of 2.7% among films, against a bar of 2% and 22% for predicting no change", "least_change_taken_as_resolved": "4%"}, "mean coordination number": {"bar": "missed, with an error in a change of 13% (15% among films), against a bar of 10% and 69% for predicting no change", "least_change_taken_as_resolved": "17%"}}}, "atoms_in_the_cell": {"Hf": 28, "N": 10, "O": 51, "Si": 3, "Sr": 4}, "density_g_per_cm3": 8.324, "youngs_modulus_gpa": 121.338, "mean_coordination": 6.0, "mean_bond_length_angstrom": 2.167, "formation_energy_ev_per_atom": -3.267, "bulk_modulus_gpa": 93.092, "shear_modulus_gpa": 47.296, "failures": [], "structure_from_the_learned_potential": {"cubic_cell_side_angstrom": 10.855, "positions_angstrom": {"Hf": [[6.267, 2.164, 3.573], [0.833, 3.534, 2.392], [2.346, 9.233, 2.487], [0.783, 8.867, 6.089], [9.189, 3.014, 4.267], [4.151, 5.512, 10.012], [0.108, 2.061, 9.668], [1.438, 6.639, 0.777], [0.915, 3.382, 5.997], [4.561, 8.33, 6.982], [1.557, 6.068, 4.238], [9.818, 7.282, 8.815], [5.596, 0.614, 7.078], [6.413, 5.709, 4.857], [9.256, 5.925, 5.93], [7.033, 7.805, 10.143], [7.719, 10.569, 9.251], [2.65, 1.259, 7.769], [5.911, 2.196, 10.455], [5.551, 3.69, 7.205], [7.104, 9.388, 2.056], [8.404, 4.414, 8.512], [4.43, 6.907, 1.981], [1.74, 0.734, 4.562], [9.583, 0.505, 6.78], [7.541, 8.878, 5.932], [8.753, 1.446, 1.497], [2.049, 6.565, 7.846]], "N": [[7.567, 4.782, 6.541], [5.943, 7.391, 5.862], [0.667, 8.065, 7.98], [2.708, 2.263, 5.663], [0.471, 2.175, 3.992], [7.657, 10.765, 7.115], [1.986, 0.863, 9.723], [4.391, 2.18, 7.898], [0.684, 5.594, 2.406], [8.739, 8.835, 9.601]], "O": [[7.847, 1.25, 10.543], [8.705, 7.57, 6.954], [5.332, 6.878, 0.085], [2.368, 4.182, 3.907], [3.822, 10.353, 7.437], [5.336, 4.078, 10.685], [7.365, 3.844, 3.867], [6.882, 3.111, 8.712], [1.083, 9.664, 4.083], [2.679, 7.859, 6.152], [5.474, 9.947, 5.487], [1.857, 2.747, 0.843], [8.298, 1.381, 3.585], [3.061, 8.206, 0.84], [6.092, 8.708, 8.445], [9.86, 0.591, 8.758], [6.067, 2.013, 5.682], [6.427, 9.633, 0.135], [5.971, 0.173, 3.075], [7.638, 7.594, 1.354], [4.31, 2.541, 3.429], [1.051, 2.668, 7.871], [3.259, 5.567, 1.116], [9.732, 2.408, 6.184], [8.824, 10.287, 1.677], [10.1, 5.416, 7.767], [4.693, 4.354, 5.337], [5.86, 0.513, 9.112], [10.669, 6.908, 10.554], [9.66, 3.51, 9.76], [4.218, 1.356, 0.341], [10.486, 4.599, 4.859], [9.624, 3.333, 2.217], [1.067, 0.169, 6.421], [2.091, 5.718, 9.703], [3.687, 7.489, 8.604], [8.238, 6.356, 4.26], [0.089, 7.204, 5.087], [7.688, 9.052, 3.986], [5.018, 8.796, 2.864], [10.495, 1.276, 0.578], [7.969, 6.037, 9.566], [9.734, 9.65, 5.791], [2.847, 7.305, 3.349], [6.814, 2.466, 1.548], [1.783, 5.212, 6.282], [2.208, 0.117, 1.484], [0.723, 8.416, 1.699], [3.454, 10.554, 3.919], [4.501, 5.074, 8.096], [5.682, 5.79, 2.962]], "Si": [[2.592, 1.322, 0.406], [4.988, 10.059, 3.922], [3.603, 3.329, 4.635]], "Sr": [[9.709, 7.981, 3.08], [7.508, 4.997, 1.514], [4.145, 9.715, 9.998], [10.824, 9.798, 10.756]]}}, "structure_relaxed_by_dft": {"cubic_cell_side_angstrom": 10.842, "positions_angstrom": {"Hf": [[6.255, 2.196, 3.545], [0.84, 3.495, 2.372], [2.398, 9.199, 2.499], [0.825, 8.832, 6.115], [9.201, 2.976, 4.269], [4.104, 5.538, 9.989], [0.108, 2.066, 9.667], [1.408, 6.637, 0.795], [0.909, 3.368, 6.012], [4.568, 8.338, 6.985], [1.517, 6.021, 4.212], [9.81, 7.234, 8.804], [5.607, 0.636, 7.06], [6.406, 5.704, 4.847], [9.247, 5.927, 5.901], [7.038, 7.794, 10.139], [7.726, 10.556, 9.222], [2.646, 1.238, 7.777], [5.905, 2.196, 10.421], [5.461, 3.727, 7.205], [7.073, 9.392, 2.04], [8.378, 4.388, 8.485], [4.444, 6.866, 1.968], [1.732, 0.706, 4.542], [9.601, 0.478, 6.759], [7.526, 8.863, 5.949], [8.735, 1.464, 1.485], [2.123, 6.501, 7.82]], "N": [[7.528, 4.808, 6.525], [5.932, 7.386, 5.853], [0.694, 7.994, 7.975], [2.697, 2.243, 5.668], [0.451, 2.147, 3.988], [7.669, 10.761, 7.083], [1.976, 0.811, 9.735], [4.382, 2.17, 7.911], [0.658, 5.545, 2.385], [8.746, 8.815, 9.579]], "O": [[7.846, 1.255, 10.524], [8.699, 7.555, 6.958], [5.325, 6.879, 0.072], [2.329, 4.136, 3.894], [3.82, 10.357, 7.42], [5.271, 4.061, 10.533], [7.389, 3.849, 3.884], [6.848, 3.096, 8.645], [1.087, 9.626, 4.079], [2.694, 7.842, 6.155], [5.484, 9.934, 5.506], [1.871, 2.744, 0.81], [8.264, 1.374, 3.577], [3.06, 8.197, 0.829], [6.117, 8.745, 8.399], [9.854, 0.583, 8.742], [6.022, 2.044, 5.666], [6.426, 9.631, 0.113], [5.941, 0.194, 3.067], [7.626, 7.607, 1.348], [4.28, 2.514, 3.407], [1.051, 2.655, 7.891], [3.25, 5.554, 1.09], [9.725, 2.397, 6.197], [8.806, 10.288, 1.688], [10.068, 5.363, 7.731], [4.664, 4.352, 5.3], [5.874, 0.526, 9.091], [10.617, 6.896, 10.572], [9.624, 3.499, 9.784], [4.23, 1.335, 0.338], [10.475, 4.586, 4.838], [9.613, 3.32, 2.222], [1.066, 0.139, 6.421], [2.042, 5.735, 9.696], [3.729, 7.477, 8.627], [8.226, 6.411, 4.248], [0.098, 7.189, 5.097], [7.598, 9.09, 3.989], [4.985, 8.782, 2.852], [10.501, 1.279, 0.605], [7.948, 6.025, 9.535], [9.727, 9.601, 5.749], [2.832, 7.242, 3.317], [6.803, 2.509, 1.534], [1.776, 5.188, 6.25], [2.227, 0.144, 1.555], [0.738, 8.412, 1.717], [3.458, 10.5, 3.97], [4.25, 5.065, 8.01], [5.716, 5.766, 2.927]], "Si": [[2.602, 1.302, 0.417], [5.003, 10.04, 3.936], [3.578, 3.299, 4.621]], "Sr": [[9.758, 8.292, 3.242], [7.752, 5.097, 1.642], [4.154, 9.708, 9.991], [0.002, 9.78, 10.737]]}}, "run_times": ["melt and quench on the learned potential PET-MAD-S 1.6 (with VASP's single points, to correct its pressure), 6 runs (96 to 104 atoms): 7,044 to 15,306 s each on 4 vCPUs (AMD EPYC).", "r²SCAN+rVV10 relaxation in VASP, 6 runs (96 to 104 atoms): 285 to 1,349 s each on 16 vCPUs (AMD EPYC).", "r²SCAN response to a field in VASP, 4 runs (96 to 104 atoms): 1,632 to 2,970 s each on 16 vCPUs (AMD EPYC).", "r²SCAN+rVV10 force constants in VASP, 4 runs (96 to 104 atoms): 701 to 1,195 s each on 16 vCPUs (AMD EPYC).", "r²SCAN+rVV10 elastic constants in VASP, 6 runs (96 to 104 atoms): 929 to 2,679 s each on 16 vCPUs (AMD EPYC, Intel Xeon).", "HSE06 levels in VASP, 4 runs (96 to 104 atoms): 181 to 368 s each on 16 vCPUs (AMD EPYC).", "r²SCAN optical spectrum in VASP, 4 runs (96 to 104 atoms): 414 to 1,140 s each on 16 vCPUs (AMD EPYC, Intel Xeon)."]}